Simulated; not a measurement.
{"formula": "Ag3Sn", "space_group": "Pmmn", "property": "plasma frequency and Fermi velocity", "method": {"name": "r²SCAN", "program": "The DFT code and BoltzTraP2 26.3.1", "known_error": "In our tests on 28 metals, its plasma frequencies missed the measured ones by 13% in the median and were mostly too high, most of all in the magnets Fe and FeSn, at 1.7 and 2.6 times the measured."}, "notes": ["BoltzTraP2 interpolated the bands from 1520 irreducible k-points. The sums over the Fermi surface are at 300 K, without spin–orbit coupling. The plasma frequency is Drude's, unscreened. All electrons are taken to have one mean free path λ, which isn't calculated. Correlations that make electrons heavier are left out.", "The remaining notes are on the crystal's structure and ground state.", "r²SCAN puts grey tin, the reference for Sn, about 0.1 eV per atom too far below white tin, the metal (against the real difference in Mehl et al., arXiv:2010.07168). So a metal's formation energy can be about 0.1 eV too high for each Sn atom, as our fit to measured intermetallics also finds, with a wide scatter. That changes its energy above the hull only where elemental Sn is a competing phase."], "structure": {"origin_choice": 2, "cell": {"a": 4.802, "b": 6.005, "c": 5.22}, "sites": [["Ag", "2a", 0.25, 0.25, 0.1736], ["Ag", "4e", 0.25, 0.0004, 0.6623], ["Sn", "2b", 0.25, 0.75, 0.1676]], "relaxed_in": "r²SCAN", "starting_structure": "a measured one from the Crystallography Open Database"}, "values": {"plasma_frequency_eV": 6.49, "rms_fermi_velocity_1e5_m_per_s": 10.9, "resistivity_times_mean_free_path_1e-16_ohm_m2": 13.1, "lowest_plasma_frequency_eV": 6.07, "highest_plasma_frequency_eV": 7.02, "resistivity_times_mean_free_path_along_best_axis_1e-16_ohm_m2": 11.8, "resistivity_times_mean_free_path_along_worst_axis_1e-16_ohm_m2": 14.6}, "ground_state": {"method": "r²SCAN", "program": "dft", "energy_above_hull_meV_per_atom": 19, "magnetic_order": "none"}, "notes_on_the_results": {"notes": ["The plasma frequency is 7.02 eV along a, 6.35 along b and 6.07 along c, with a root mean square of 6.49.", "The resistivity times λ is 11.8 × 10⁻¹⁶ Ω m² along a, 13.1 along b and 14.6 along c, with a harmonic mean of 13.1."]}, "run_times": {"this_property": ["r²SCAN single point with band energies (8 atoms, 300 k-points, bands at 96 k-points): 14 s on 4 vCPUs (AMD EPYC).", "r²SCAN single point with band energies, 7 runs (8 atoms, 300 k-points): from 11 s (bands at 320 k-points) to 45 s (bands at 760 k-points) on 16 vCPUs, summing to 2.3 min.", "BoltzTraP2, band interpolation and Boltzmann transport, 4 runs (8 atoms, 4 bands): from 10 s (581 irreducible k-points) to 18 s (1,520 irreducible k-points) on 4 vCPUs, summing to 50 s.", "Together these used 41 vCPU-minutes."]}}